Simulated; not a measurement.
{"formula": "ZnMnO2", "space_group": "I-42d", "property": "electronic permittivity and Born charges", "method": {"name": "HSE06 perturbation theory, with the ions held, on the structure from r²SCAN+U (U = 1.7 eV on Mn), in its magnetic order", "program": "dft", "known_error": "In our tests of HSE06 on 15 magnetic insulators, beside four in which it gave no value or didn't finish, the electronic permittivity was typically 6% from the measured one, and no crystal's mean error was much over 10%, except in two compounds of Eu, whose values were 20 and 51% too high."}, "notes": ["The indices and the reflectance, at normal incidence, hold well below the gap and above the vibrations, and the polarisability is by Clausius and Mossotti's relation. A single permittivity is a mean over directions, and the single index and the reflectance follow from the mean electronic permittivity. The principal indices are listed lowest first, and the birefringence is their spread.", "Tensors have x along a and y in the plane of a and b, and a Born tensor is that of the atom at its site's listed position, with a row for each direction of the field.", "The structure's stability wasn't tested in HSE06.", "The remaining notes are on the crystal's structure and ground state.", "In our tests on oxides of divalent Mn or Ni, the gap in r²SCAN with a U was mostly too narrow, by up to 1.8 eV.", "r²SCAN+U can choose the wrong magnetic order, or give one to a crystal that really has none."], "caution": "Some of these results are doubtful; see the notes after them.", "values": {"electronic_permittivity": 3.93, "refractive_index": 1.98, "principal_refractive_indices": [1.98, 1.98, 1.983], "birefringence": 0.003, "reflectance_below_the_gap": 0.108, "electronic_polarisability_Å3_per_formula_unit": 5.9, "electronic_permittivity_tensor": [[3.92, 0, 0], [0, 3.92, 0], [0, 0, 3.93]], "born_charges_e": [{"site": "Zn", "mean": 2.1, "tensor": [[2.1, -0.02, 0], [0.02, 2.1, 0], [0, 0, 2.09]]}, {"site": "Mn", "mean": 2.07, "tensor": [[2.1, 0.05, 0], [-0.05, 2.1, 0], [0, 0, 2.0]]}, {"site": "O", "mean": -2.08, "tensor": [[-2.11, 0, 0], [0, -2.09, 0.04], [0, 0.02, -2.04]]}]}, "structure": {"cell": {"a": 4.67, "c": 9.179}, "sites": [["Zn", "4a", 0, 0, 0], ["Mn", "4b", 0, 0, 0.5], ["O", "8d", 0.2356, 0.25, 0.125]], "relaxed_in": "r²SCAN+U (U = 1.7 eV on Mn)", "starting_structure": "a calculated one from the Open Quantum Materials Database"}, "ground_state": {"method": "r²SCAN+U", "program": "dft", "energy_above_hull_meV_per_atom": 15, "magnetic_order": "antiferromagnetic"}, "notes_on_the_results": {"notes": ["Where the gap without exact exchange is narrow or closed, as it is here, HSE06's electronic permittivity can be far off."]}, "run_times": {"this_property": ["HSE06 single point (8 atoms, 75 k-points, spin-polarised): 19 s on 16 vCPUs (AMD EPYC).", "HSE06 DFPT permittivity and Born charges with their ground state (8 atoms, 75 k-points, further k-points of its own for the field's response, spin-polarised): 7.2 min on 16 vCPUs (AMD EPYC).", "Together these used 2.0 vCPU-hours."]}}